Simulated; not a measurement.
{"formula": "TiNiC", "space_group": "P-62m", "property": "optical response and colour of a metal", "method": {"name": "r²SCAN", "program": "dft", "known_error": "In our tests on 21 metals, its reflectance near 633 nm missed the measured one by 4 percentage points in the median, but by 19 to 28 in copper, TiN and AuAl₂, and in an earlier test by 38 in VN."}, "notes": ["The spectrum is that of independent particles, without local fields or spin–orbit coupling. The free electrons' damping isn't calculated, but taken as 0.1 eV. The transitions between bands are smeared by 0.1 eV, and their lifetimes, which would smooth peaks and dips, are left out.", "A reflectance is a flat surface's at normal incidence, and the colour is that of its mirror reflection in daylight. They and ε are means over polarisations. The film is free-standing and has that mean ε, and the sunlight is AM1.5G. The sphere is far smaller than the wavelength, and a value for a range is a mean over photon energy. The dip is the lowest clear local minimum from 390 to 750 nm, and its place is only rough.", "The lowest plasmon is taken as the first energy at which ε₁ rises through zero with an ε₂ under 2, or under 5 if that zero is sharp. The strongest peak of energy loss can lie far higher. Over 8 eV ε₁ often grazes zero, so the plasmon can be many eV wide, and another zero could have counted. Its energy hasn't been tested against measurement."], "structure": {"cell": {"a": 5.629, "c": 3.157}, "sites": [["Ti", "3f", 0.4048, 0, 0], ["Ni", "3g", 0.743, 0, 0.5], ["C", "1a", 0, 0, 0], ["C", "2d", "1/3", "2/3", 0.5]], "relaxed_in": "r²SCAN", "starting_structure": "a guess, made by putting other elements into a known structure and scaling its cell"}, "values": {"unscreened_plasma_energy_of_free_electrons_eV": 1.76, "least_unscreened_plasma_energy_over_polarisations_eV": 1.48, "polarisation_of_plasmon_and_onset": "along c", "lowest_plasmon_eV": 16.03, "interband_onset_eV": null, "reflectance_percent": {"450 nm": 47, "550 nm": 43, "633 nm": 50, "650 nm": 51}, "permittivity_at_633_nm": {"ε1": 3.7, "ε2": 20}, "dip_in_reflectance": {"wavelength_nm": 570, "reflectance_percent": 41}, "interband_ε2": {"0.5 eV": 43, "0.75 eV": 41, "1 eV": 38, "1.25 eV": 28, "1.5 eV": 23, "2 eV": 18, "3 eV": 21, "5 eV": 10}, "colour_CIELAB": {"L*": 73, "a*": 3, "b*": -3, "C*": 5}, "sunlight_absorbed_by_an_opaque_piece_percent": 48, "daylight_through_a_10_nm_film_percent": 28, "width_of_hyperbolic_range_eV": 0.0, "absorption_of_a_small_sphere_in_water_um2_per_um3": {"400 to 700 nm": 10, "700 to 1350 nm": 4.6}, "mean_interband_ε2_from_800_to_2500_nm": 35}, "ground_state": {"method": "r²SCAN", "program": "dft", "energy_above_hull_meV_per_atom": 233, "magnetic_order": "none"}, "notes_on_the_results": {"notes": ["The free electrons' plasma energy is 1.76 eV (1.5 across c and 2.2 along c). The plasmon is given for light polarised along c, where the crystal conducts best. That polarisation's ε₁ first rises through zero at 0.25 eV, but with an ε₂ of 63 that is too damped to count as a plasmon. The lowest zero that is sharp, or has little loss, is the plasmon at 16.03 eV.", "Up to 8 eV, the mean ε₂ of the transitions between bands has a local peak of 21 at 3.0 eV. For light polarised along c, the ε₂ of the transitions between bands is already over 1 at 0.3 eV, the lowest energy that is looked at, so no onset is given. A clear window, in which it stays under 1 just above the plasmon, is looked for only where the plasmon lies under 5 eV.", "At 633 nm, depending on the polarisation, it reflects 53% across c and 45% along c, a contrast of 8 points.", "Between 0.5 and 5 eV, a small sphere of it in water absorbs with its most prominent peak at 2.08 eV, where its cross-section for each volume is 12 μm² per μm³ and ε is 4.0 + 14i for the polarisation that absorbs most. By 5 eV that cross-section has risen further, to 50. The sphere's plasmon needs ε₁ near −3.5 and a small ε₂.", "From 3.26 eV to 3.69 eV, ε₁ is negative for one polarisation and positive for another, and that is the widest of several such stretches. But to count as hyperbolic it has to be larger in size than ε₂ in both, and no such range is 0.05 eV wide. Within that stretch it comes nearest at 3.48 eV, where ε is −2.4 + 17i across c and 6.1 + 12i along c."]}, "run_times": {"this_property": ["r²SCAN single point with independent-particle optics (9 atoms, 896 k-points, 113 bands, k·p interpolation between the k-points): 85 s on 4 vCPUs (AMD EPYC)."]}}